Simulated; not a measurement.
{"formula": "MgSn2O3", "space_group": "Pnma", "property": "point defect", "of": {"defect": "O vacancy", "site": ["O", "4c", 0.088, 0.25, 0.0513]}, "method": {"name": "r²SCAN supercell at one k-point, searched from several starting structures in PBEsol, corrected for its size, and set against HSE06's band edges", "program": "VASP 6.6.1, with our DFT code for the band edges and the permittivity, and pydefect 0.10.1 for the correction", "known_error": "Seven anion vacancies' levels were 0.6 eV from measured ones on average; formation energies were 0.5 eV off for Schottky and Frenkel pairs, nearly all in halides, and a like calculation of neutral oxygen vacancies was 0.8 eV off."}, "notes": ["Charges from +2 to 0 were calculated, in a supercell of 96 atoms whose images lie 9.6 Å apart. There, at one mean-value k-point, away from Γ, VASP relaxed nine defect structures with PBEsol, and then, with r²SCAN, the best at each charge that the defect held. A relaxation stops, often at its first step in the second functional, once it is predicted to gain under 4 meV more in the first or 8 meV in the second, and that gain is counted. One that runs out of steps may have up to 50 meV left. The size correction (after Kumagai and Oba) uses a static permittivity of 12 to 20 by axis. Of three sites it is on the one that is lowest at a charge of +2, by 0.04 and 0.63 eV in PBEsol. Its other charges were started only there, and on another site its levels may differ.", "The remaining notes are on the crystal's structure and ground state.", "The gap in r²SCAN is typically 20 to 30% too narrow, by our tests."], "caution": "Some of these results are doubtful; see the notes after them.", "values": {"host_band_gap_eV": 1.62, "stable_charges": [2, 1, 0], "further_charges_may_be_stable": true, "transition_levels": [{"charges": "+2/+1", "above_valence_band_eV": 0.32, "below_conduction_band_eV": 1.31}, {"charges": "+1/0", "above_valence_band_eV": 0.55, "below_conduction_band_eV": 1.07}], "formation_energy_with_fermi_level_at_valence_band_top_eV": {"+2": 0.87, "+1": 1.18, "0": 1.74}, "formation_energy_with_fermi_level_in_mid_gap_eV": 1.74, "growth_for_these_energies": {"favours_the_defect": "most", "chemical_potentials_from_elements_at_0_K_eV": {"O": -2.8}, "in_equilibrium_with": ["the phases into which the crystal would decompose, in its place", "elemental Sn", "solid SnO₂ from the Materials Project"]}, "unpaired_electrons": {"+2": 0, "+1": 1, "0": 0}, "capture_of_a_carrier": {"charge_before": 1, "captures": "electron", "zero_phonon_line_eV": 1.07, "relaxation_energy_eV": 0.47, "mean_phonon_energy_meV": 40, "huang_rhys_factor": 11.8, "classical_barrier_to_nonradiative_capture_eV": 0.19, "emission_peak_if_radiative_eV": 0.6, "emission_width_at_300_K_eV": 0.4}}, "structure": {"cell": {"a": 6.298, "b": 3.62, "c": 16.485}, "sites": [["Mg", "4c", 0.2205, 0.25, 0.1681], ["Sn", "4c", 0.2677, 0.25, 0.5037], ["Sn", "4c", 0.3571, 0.25, 0.8326], ["O", "4c", 0.0409, 0.25, 0.2675], ["O", "4c", 0.088, 0.25, 0.0513], ["O", "4c", 0.1771, 0.25, 0.6346]], "relaxed_in": "r²SCAN", "starting_structure": "a calculated one from the Open Quantum Materials Database"}, "ground_state": {"method": "r²SCAN", "program": "our DFT code", "energy_above_hull_meV_per_atom": 101, "magnetic_order": "none"}, "notes_on_the_results": {"notes": ["Aligned by the mean electrostatic potential, HSE06's valence-band top lies 0.23 eV below r²SCAN's, and its conduction-band bottom 0.12 eV above r²SCAN's, whose gap is 1.27 eV with the supercell's settings. These values leave out spin–orbit coupling, which hardly changes the ground state's gap. Unless it is said below, a deep level stays put while those edges move, so its depth changes by that edge's shift.", "At a charge of +2, its nearest Mg (at first 2.10 Å away) moves about 0.35 Å outwards, and its 3 nearest Sn (at first 2.17 to 2.21 Å away) move about 0.2 Å outwards. At a charge of +1, with one unpaired electron and 39% of the atoms' spin on two Sn, its nearest Mg (at first 2.10 Å away) moves about 0.35 Å outwards, and its 3 nearest Sn (at first 2.17 to 2.21 Å away) move by up to 0.2 Å outwards. At a charge of 0, its nearest Mg (at first 2.10 Å away) moves about 0.3 Å outwards, and its 3 nearest Sn (at first 2.17 to 2.21 Å away) move about 0.05 Å inwards.", "These energies put the crystal 101 meV per atom above its competing phases of other formulas, so it is taken as level with them, which narrows the chemical potentials' range or fixes them.", "At a charge of +1 the defect can capture an electron from the conduction-band bottom, which frees 1.07 eV. The atoms then move, by 3.2 amu^½ Å in mass-weighted distance, and give 0.47 eV to phonons, so the emission peaks at 0.60 eV. Of that relaxation, 0.14 eV is the correction for the cell's size, mostly for the ions' polarisation beyond it. The motion and its forces are only those within the cell. By the forces that set off that motion, the phonons' mean energy is 40 meV, and so the Huang–Rhys factor is 12. That makes the band 0.32 eV wide at half its height in the cold, and 0.40 eV at 300 K. The two states' parabolas cross 0.19 eV up, which is the classical barrier to capture without light. Any error in HSE06's gap passes into these energies. Stiff modes rule the phonons' mean energy, so the Huang–Rhys factor is a lower bound. In our tests in GaN, this method's emission peaks were 0.15 to 0.9 eV too low.", "No run was made at a negative charge, since the search stops where PBEsol shows no level of the defect's own for more electrons, so such a state isn't ruled out.", "O₂ is taken as no richer than at 1000 K and 1 bar, and all else is at 0 K. No growth is in equilibrium with so unstable a crystal. Its own atoms' chemical potentials are on average 0.10 eV higher than those that are used, and one element's may be many times that, which would shift the formation energies, but not the levels.", "The charge +1 is stable by only 0.12 eV, which is within this method's error, so it may not be stable at all."]}, "run_times": {"this_property": ["Our DFT code, r²SCAN single point (24 atoms, 30 k-points): 14 s on 4 vCPUs (AMD EPYC).", "Our DFT code, HSE06 single point with band energies (24 atoms, 64 k-points, bands at 1 k-point): 2.7 min on 32 vCPUs (AMD EPYC).", "Our DFT code, r²SCAN single point with band energies (24 atoms, 64 k-points, bands at 4 k-points): 30 s on 4 vCPUs (AMD EPYC).", "Our DFT code, r²SCAN DFPT Γ-point phonons, permittivity and Born charges with their ground state (24 atoms, 48 k-points, 231-point k-mesh for the density and further k-points of its own for the field's response): 4.8 min on 16 vCPUs (AMD EPYC).", "pydefect, finite-size charge corrections, 9 runs: 2 to 4 s each on 4 vCPUs, summing to 26 s.", "Its runs, timed or not, include those on the perfect crystal, and any on an element, but not those behind its hull of competing phases."]}}